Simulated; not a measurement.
{"formula": "CrTeS4", "space_group": "P2/m", "property": "band gap", "method": {"name": "HSE06, without phonons or spin–orbit coupling", "program": "dft", "known_error": "In our tests on 44 magnetic insulators of 3d metals, HSE06 missed the measured gap, mostly an edge of absorption, by 0.7 eV on average, and was usually too wide."}, "notes": ["Whether the gap is direct is judged in the zone of the magnetic cell, which is twice as large as the crystal's primitive cell and folds its bands.", "HSE06 can open a false gap in a magnetic chalcogenide, pnictide or intermetallic compound of V, Cr, Fe, Co or Ni that is really a metal, or make a real gap far too wide: in one of our tests three times the measured one.", "HSE06 with spin–orbit coupling isn't set up here for magnets.", "Spin–orbit coupling, which is left out, may change this gap.", "The remaining notes are on the crystal's structure and ground state.", "r²SCAN+rVV10 can give a metal moments that are too large, or that the real one lacks, and can choose the wrong order."], "caution": "The crystal's structure or ground state is in some doubt; see the notes after the results.", "structure": {"cell": {"a": 6.225, "b": 3.571, "c": 5.688, "beta": 91.7}, "sites": [["Cr", "1a", 0, 0, 0], ["Te", "1e", 0.5, 0.5, 0], ["S", "2m", 0.3134, 0, 0.2528], ["S", "2n", 0.1441, 0.5, 0.7661]], "relaxed_in": "r²SCAN+rVV10", "starting_structure": "a calculated one from the Alexandria database"}, "values": {"band_gap_eV": 0.11, "gap_type": "indirect", "least_direct_gap_eV": 0.75, "band_gap_with_spin_orbit_eV": null}, "ground_state": {"method": "r²SCAN+rVV10", "program": "dft", "energy_above_hull_meV_per_atom": 48, "band_gap_eV": 0.0, "band_gap_with_spin_orbit_eV": 0.0, "magnetic_order": "antiferromagnetic", "kind_of_order_is_decided_in_this_method": false}, "notes_on_the_results": {"notes": ["The remaining notes are on the crystal's structure and ground state.", "The magnetic order is undecided, since the lowest states are too close to rank with confidence.", "The ground state's bands, in r²SCAN+rVV10, touch or overlap only slightly, and that functional can close a real gap."]}, "run_times": {"this_property": ["HSE06 single point with band energies, 3 runs (12 atoms, 70 k-points, spin-polarised): from 30 s (bands at 9 k-points) to 43 s (bands at 5 k-points) on 16 vCPUs (AMD EPYC), summing to 1.9 min.", "PBEsol+U single point, 6 runs (12 atoms, 12 k-points, spin-polarised): 6 to 8 s each on 4 vCPUs (AMD EPYC), summing to 41 s.", "PBEsol+U search for the lowest filling of the orbitals (12 atoms, 12 k-points, spin-polarised, light settings): 4 s on 4 vCPUs (AMD EPYC).", "Together these used 34 vCPU-minutes."]}}